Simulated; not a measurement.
{"material": "amorphous SiO₂/largely crystalline HfO₂ with an oxide layer of 50% Ge and 50% In", "family": "dipole layers between amorphous silica and largely crystalline hafnia", "design": {"dopant": "In", "codopant": "Ge", "share": 50}, "added_cations_1e14_per_cm2": {"Ge": 3.63, "In": 3.63}, "method": "Learned potentials made this structure. NEP89 quenched the two films, and PET-MAD relaxed them, and then, with every mass set to 25 u, melted the middle of the stack at 5000 K, held it at 3200 K for 4.5 ps, cooled it to 1400 K in 9 ps and then to 100 K, and relaxed it. r²SCAN at 500 eV (PAW, Γ point, dipole correction) then relaxed it for up to 12 steps, towards 0.12 eV/Å. Atoms tagged 0 stayed where the potentials put them, and those tagged 2 moved as one body. The undoped stacks' and crystalline oxides' values were calculated beforehand in the DFT code, with the same PAW files. A threshold shift is the vacuum step of a blank, which is the same stack with a layer of HfO₂, less this stack's.", "check_against_measurements": "This method missed its check: for six elements, differences between mean shifts were 0.32 V off, where 0.25 was allowed and predicting no change gives 0.44. That supports a large change's direction, and not its size. The other quantities are unchecked. No measured shift was compared for Ge. No measured shift was compared for In.", "limits": "There is no silicon channel, gate metal or fixed charge, and the layer was put at the interface by hand. The potentials have no explicit long-range electrostatics. PET-MAD's energies favour large dipoles more than r²SCAN's do, so it probably exaggerates differences between layers. The slab's free faces can set its gap. The melt's height is fixed by an assumed volume for each oxide, which the added thickness mostly repeats.", "note": "This is one small glass. Its step scatters from glass to glass by 0.6 to 1.2 V, depending on the layer, so only the mean of many is a prediction. A state's shares are as the DFT code divides it among the atoms, and another division would give other shares.", "zero_of_the_shifts": "The blank only adds HfO₂ to HfO₂, which should shift nothing, yet its vacuum step lies 0.26 ± 0.05 V from that of the stack with no layer, for an unknown cause. So the zero of these shifts is unsure by about that much, and those from the blank were mostly more negative than the measured ones. This layer's mean shift is negative from the blank and positive from the stack with no layer, so the calculation doesn't show which way it moves a threshold.", "threshold_shift_of_all_cells_V": {"mean": -0.031, "standard_error": 0.067, "cells": 126, "mean_from_the_stack_with_no_layer": 0.234}, "r2SCAN": {"vacuum_step_hafnia_less_silica_eV": -0.812, "slab_gap_eV": 3.157, "highest_filled_state_shares": {"Si": 0.0, "O": 0.96, "Hf": 0.04, "In": 0.0, "Ge": 0.0}, "lowest_empty_state_shares": {"Si": 0.04, "O": 0.58, "Hf": 0.05, "In": 0.27, "Ge": 0.06}, "threshold_shift_V": -0.983, "largest_force_left_eV_per_angstrom": 0.092, "dopants": {"Ge": {"effective_coordination_number": 4.12, "oxygen_bond_angstrom": 1.782, "share_of_its_oxygens_on_Si": 0.12, "share_of_its_oxygens_on_Hf": 0.69}, "In": {"effective_coordination_number": 4.6, "oxygen_bond_angstrom": 2.11, "share_of_its_oxygens_on_Si": 0.41, "share_of_its_oxygens_on_Hf": 0.47}}, "Si_O_Si_bridges": 45, "oxygens_on_one_Si": 6, "O_O_bonds": 0}, "structure_from_the_learned_potentials": {"cell_angstrom": [10.5, 10.5, 29.0], "elements": "Si O O Si O O Si O O O O O O O O O O O Si Si O Si O O O O Si Si O O Si O O Si Si O Si O Si Si O O O O Si Si O O O O O O O Si Si O O O Si Si Si O O Si O O O Si O O O Si O O O O Hf O O O O Hf O O O O Hf O O O O O O Hf O Hf O O Hf O O O O Hf Hf Hf Hf Hf O Hf Hf Hf Hf O Hf Hf Hf O Hf O O O O Hf O Hf O O O O O O O O O O Hf O O Hf O Hf O O O In O O O Ge In O Ge O O O In Ge Ge O O O O O O In", "tags": "0010011010001101100100001001101110110010011110000110110111001001011101011112112111121122221212222122122211212111212211221112211122121222112221121111111111111111111111", "positions_angstrom": [[9.808, 4.388, 6.006], [6.827, 3.411, 7.8], [9.67, 6.608, 12.081], [0.954, 9.727, 6.454], [6.502, 7.398, 5.458], [4.832, 6.8, 9.939], [3.015, 4.516, 9.183], [2.878, 5.903, 8.362], [8.516, 7.589, 9.806], [0.759, 0.532, 5.468], [5.803, 4.938, 6.01], [9.678, 7.114, 7.462], [5.793, 2.423, 12.507], [5.947, 1.946, 9.802], [9.866, 4.404, 7.621], [2.975, 8.352, 9.129], [9.693, 1.298, 11.996], [4.779, 7.23, 7.295], [6.358, 0.833, 6.442], [8.728, 0.164, 11.144], [8.28, 4.0, 5.612], [10.03, 7.358, 5.898], [0.396, 3.266, 5.513], [7.738, 0.859, 7.34], [6.268, 4.46, 10.268], [0.888, 8.255, 5.772], [6.811, 3.658, 6.204], [9.641, 7.801, 10.965], [2.122, 9.85, 11.109], [4.859, 0.7, 7.158], [10.461, 4.021, 9.062], [2.9, 7.382, 11.603], [10.378, 10.222, 15.171], [3.263, 0.778, 7.592], [5.849, 3.449, 9.12], [3.284, 4.864, 10.767], [3.914, 7.117, 8.638], [10.159, 9.804, 7.476], [5.826, 1.317, 11.265], [6.037, 6.415, 6.653], [4.265, 3.652, 8.619], [2.634, 5.538, 13.891], [7.17, 0.426, 11.537], [1.573, 3.85, 8.995], [4.027, 6.236, 11.257], [0.844, 1.93, 6.318], [7.196, 6.24, 7.812], [6.655, 10.052, 5.46], [10.175, 5.834, 5.332], [1.839, 1.853, 11.301], [9.873, 5.135, 10.095], [2.39, 1.992, 6.881], [0.61, 7.922, 10.304], [2.883, 0.721, 10.761], [7.415, 8.677, 5.855], [9.213, 9.219, 11.674], [10.112, 2.666, 9.93], [3.134, 0.936, 9.19], [9.21, 0.554, 7.987], [8.287, 7.394, 8.23], [0.335, 2.422, 11.36], [6.299, 2.237, 5.597], [8.869, 8.301, 5.21], [2.143, 8.354, 10.53], [10.222, 1.77, 7.518], [8.381, 4.329, 12.413], [8.853, 2.88, 15.698], [4.932, 2.495, 13.965], [7.6, 8.695, 7.497], [8.994, 0.317, 9.574], [2.43, 9.941, 7.122], [9.66, 5.003, 11.727], [3.407, 2.724, 13.784], [5.859, 8.12, 18.883], [0.936, 5.062, 18.14], [6.311, 9.084, 23.778], [1.323, 0.804, 16.013], [5.194, 6.045, 17.645], [2.813, 9.087, 23.78], [9.828, 5.495, 20.146], [2.903, 7.569, 16.38], [4.643, 9.887, 19.088], [5.023, 6.095, 12.515], [4.557, 6.682, 21.776], [0.928, 2.078, 14.367], [2.566, 5.621, 19.99], [4.556, 2.684, 23.352], [9.809, 6.646, 23.737], [1.059, 9.406, 21.967], [2.809, 3.832, 23.79], [10.432, 0.555, 17.605], [6.307, 1.391, 23.723], [0.32, 3.856, 12.159], [2.81, 0.021, 22.247], [1.052, 1.436, 21.767], [6.311, 0.022, 22.25], [4.555, 1.431, 21.766], [2.878, 10.478, 15.091], [9.811, 0.026, 22.253], [9.811, 9.089, 23.785], [5.32, 1.197, 14.942], [4.56, 9.404, 21.961], [8.06, 1.435, 21.771], [4.561, 7.938, 23.357], [1.162, 0.653, 19.376], [8.15, 1.343, 19.559], [1.057, 2.684, 23.357], [9.958, 4.092, 16.867], [6.304, 3.832, 23.78], [6.026, 7.815, 16.828], [8.076, 4.639, 19.347], [2.537, 3.875, 18.194], [8.062, 7.938, 23.357], [8.549, 5.295, 17.599], [6.308, 5.272, 22.256], [2.808, 5.273, 22.262], [2.009, 3.922, 14.784], [4.461, 1.338, 18.43], [1.06, 7.94, 23.362], [9.807, 1.393, 23.728], [9.161, 2.957, 18.832], [2.897, 10.443, 20.174], [5.693, 6.223, 15.349], [9.809, 5.276, 22.263], [8.063, 6.684, 21.775], [4.684, 6.4, 19.532], [0.792, 7.72, 18.714], [6.846, 2.925, 19.842], [8.06, 4.158, 21.97], [8.063, 9.407, 21.964], [4.283, 4.146, 19.181], [2.81, 6.645, 23.733], [9.793, 0.27, 20.137], [2.805, 1.39, 23.718], [1.059, 4.159, 21.975], [6.313, 6.642, 23.728], [8.877, 10.052, 16.547], [7.881, 8.358, 16.644], [4.555, 4.155, 21.965], [8.058, 2.686, 23.357], [9.807, 3.835, 23.789], [4.959, 2.434, 19.911], [7.903, 0.499, 15.044], [1.055, 6.687, 21.779], [4.367, 0.623, 11.454], [9.467, 1.568, 14.169], [5.081, 9.704, 17.033], [3.552, 4.26, 16.319], [6.393, 5.522, 20.153], [5.298, 4.75, 16.288], [6.413, 4.603, 12.326], [3.446, 8.071, 19.102], [0.886, 6.185, 19.61], [1.924, 2.432, 19.345], [5.114, 8.636, 14.767], [0.323, 4.838, 15.334], [3.85, 6.952, 14.501], [2.251, 8.255, 17.808], [4.501, 10.143, 15.413], [7.642, 0.687, 17.731], [2.162, 10.037, 17.731], [1.473, 2.808, 16.723], [6.207, 0.297, 20.119], [5.805, 3.728, 14.589], [6.251, 3.639, 17.23], [6.993, 2.064, 16.212]]}, "structure_after_r2SCAN": {"cell_angstrom": [10.5, 10.5, 29.0], "elements": "Si O O Si O O Si O O O O O O O O O O O Si Si O Si O O O O Si Si O O Si O O Si Si O Si O Si Si O O O O Si Si O O O O O O O Si Si O O O Si Si Si O O Si O O O Si O O O Si O O O O Hf O O O O Hf O O O O Hf O O O O O O Hf O Hf O O Hf O O O O Hf Hf Hf Hf Hf O Hf Hf Hf Hf O Hf Hf Hf O Hf O O O O Hf O Hf O O O O O O O O O O Hf O O Hf O Hf O O O In O O O Ge In O Ge O O O In Ge Ge O O O O O O In", "tags": "0010011010001101100100001001101110110010011110000110110111001001011101011112112111121122221212222122122211212111212211221112211122121222112221121111111111111111111111", "positions_angstrom": [[9.808, 4.388, 6.006], [6.827, 3.411, 7.8], [9.704, 6.616, 12.075], [0.954, 9.727, 6.454], [6.502, 7.398, 5.458], [4.832, 6.783, 9.922], [3.014, 4.513, 9.176], [2.878, 5.903, 8.362], [8.517, 7.587, 9.805], [0.759, 0.532, 5.468], [5.803, 4.938, 6.01], [9.678, 7.114, 7.462], [5.84, 2.381, 12.413], [5.936, 1.907, 9.742], [9.866, 4.404, 7.621], [2.985, 8.36, 9.118], [9.675, 1.308, 11.945], [4.779, 7.23, 7.295], [6.358, 0.833, 6.442], [8.731, 0.147, 11.126], [8.28, 4.0, 5.612], [10.03, 7.358, 5.898], [0.396, 3.266, 5.513], [7.738, 0.859, 7.34], [6.268, 4.42, 10.284], [0.888, 8.255, 5.772], [6.811, 3.658, 6.204], [9.655, 7.802, 10.956], [2.099, 9.85, 11.095], [4.859, 0.7, 7.158], [10.471, 4.032, 9.057], [2.907, 7.396, 11.575], [10.456, 10.268, 14.991], [3.263, 0.778, 7.592], [5.848, 3.433, 9.118], [3.275, 4.861, 10.757], [3.914, 7.117, 8.638], [10.159, 9.804, 7.476], [5.828, 1.268, 11.2], [6.037, 6.415, 6.653], [4.265, 3.652, 8.619], [2.687, 5.576, 13.71], [7.158, 0.359, 11.469], [1.577, 3.84, 8.974], [4.018, 6.233, 11.241], [0.844, 1.93, 6.318], [7.196, 6.24, 7.812], [6.655, 10.052, 5.46], [10.175, 5.834, 5.332], [1.833, 1.853, 11.258], [9.902, 5.156, 10.083], [2.39, 1.992, 6.881], [0.612, 7.915, 10.268], [2.873, 0.711, 10.75], [7.415, 8.677, 5.855], [9.24, 9.217, 11.664], [10.103, 2.683, 9.916], [3.13, 0.929, 9.182], [9.21, 0.554, 7.987], [8.287, 7.394, 8.23], [0.334, 2.426, 11.34], [6.299, 2.237, 5.597], [8.869, 8.301, 5.21], [2.139, 8.358, 10.508], [10.222, 1.77, 7.518], [8.409, 4.332, 12.38], [8.877, 2.88, 15.654], [4.967, 2.506, 13.842], [7.6, 8.695, 7.497], [9.01, 0.305, 9.563], [2.43, 9.941, 7.122], [9.689, 5.016, 11.715], [3.439, 2.711, 13.645], [6.038, 8.162, 18.687], [1.076, 5.127, 17.941], [6.534, 9.191, 23.6], [1.42, 0.849, 15.815], [5.319, 6.087, 17.459], [3.035, 9.193, 23.601], [10.037, 5.583, 19.976], [3.013, 7.607, 16.197], [4.866, 9.952, 18.902], [5.057, 6.137, 12.458], [4.78, 6.788, 21.597], [0.947, 2.111, 14.189], [2.744, 5.695, 19.769], [4.778, 2.79, 23.173], [10.032, 6.752, 23.558], [1.282, 9.512, 21.788], [3.032, 3.939, 23.611], [10.595, 0.569, 17.425], [6.53, 1.497, 23.544], [0.354, 3.87, 12.124], [3.032, 0.128, 22.068], [1.274, 1.542, 21.588], [6.534, 0.128, 22.071], [4.778, 1.537, 21.588], [2.96, 10.484, 14.896], [10.033, 0.132, 22.074], [10.034, 9.195, 23.606], [5.362, 1.248, 14.851], [4.783, 9.51, 21.782], [8.282, 1.541, 21.592], [4.784, 8.044, 23.178], [1.363, 0.687, 19.191], [8.357, 1.413, 19.416], [1.28, 2.79, 23.178], [10.044, 4.13, 16.725], [6.527, 3.939, 23.601], [6.171, 7.831, 16.62], [8.268, 4.714, 19.243], [2.69, 3.95, 17.999], [8.285, 8.044, 23.179], [8.663, 5.346, 17.473], [6.53, 5.379, 22.077], [3.031, 5.379, 22.084], [2.043, 3.961, 14.593], [4.742, 1.387, 18.195], [1.283, 8.046, 23.183], [10.03, 1.5, 23.549], [9.348, 3.028, 18.668], [3.143, 10.552, 19.981], [5.819, 6.263, 15.161], [10.032, 5.382, 22.084], [8.285, 6.79, 21.596], [4.875, 6.47, 19.351], [0.963, 7.807, 18.527], [7.034, 3.002, 19.668], [8.283, 4.264, 21.791], [8.286, 9.513, 21.786], [4.434, 4.18, 18.998], [3.032, 6.751, 23.554], [10.0, 0.35, 19.966], [3.028, 1.497, 23.539], [1.281, 4.266, 21.796], [6.535, 6.748, 23.549], [9.022, 10.027, 16.404], [8.03, 8.336, 16.46], [4.778, 4.261, 21.786], [8.28, 2.793, 23.178], [10.03, 3.941, 23.61], [5.153, 2.495, 19.707], [7.942, 0.474, 14.957], [1.278, 6.793, 21.6], [4.365, 0.589, 11.418], [9.472, 1.616, 14.103], [5.211, 9.708, 16.832], [3.641, 4.347, 16.12], [6.577, 5.596, 19.973], [5.394, 4.796, 16.102], [6.438, 4.622, 12.338], [3.626, 8.15, 18.912], [1.07, 6.264, 19.401], [2.094, 2.464, 19.092], [5.204, 8.67, 14.546], [0.342, 4.839, 15.134], [3.93, 6.978, 14.339], [2.427, 8.333, 17.627], [4.582, 10.148, 15.232], [7.823, 0.654, 17.63], [2.347, 10.11, 17.544], [1.608, 2.86, 16.515], [6.418, 0.374, 19.953], [5.816, 3.796, 14.38], [6.32, 3.658, 17.023], [7.028, 1.986, 16.182]]}, "run_times": ["melt and quench of 2 cells with the learned potential PET-MAD, 64 runs (166 atoms): 2,093 to 8,731 s each on 4 vCPUs (AMD EPYC, Intel Xeon).", "r²SCAN relaxation, 128 runs (166 atoms): 123 to 1,197 s each on 16 vCPUs (AMD EPYC, Intel Xeon).", "HSE06 single point, 4 runs (166 atoms): 577 to 977 s each on 16 vCPUs (AMD EPYC, Intel Xeon)."]}